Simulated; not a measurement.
{"formula": "Pb2(BO3)Br", "space_group": "P321", "property": "electronic permittivity and Born charges", "method": {"name": "HSE06 perturbation theory, with the ions held, on the structure from r²SCAN", "program": "dft", "known_error": "In our tests of HSE06 on 19 crystals without moments, the electronic permittivity was typically 2% from the measured one, and at worst 35% too low."}, "notes": ["The indices and the reflectance, at normal incidence, hold well below the gap and above the vibrations, and the polarisability is by Clausius and Mossotti's relation. A single permittivity is a mean over directions, and the single index and the reflectance follow from the mean electronic permittivity. The principal indices are listed lowest first, and the birefringence is their spread.", "Tensors have x along a and y in the plane of a and b, and a Born tensor is that of the atom at its site's listed position, with a row for each direction of the field.", "The structure's stability wasn't tested in HSE06.", "The values leave out spin–orbit coupling.", "The remaining notes are on the crystal's structure and ground state.", "The gap in r²SCAN is typically 20 to 30% too narrow, by our tests.", "With spin–orbit coupling a gap in r²SCAN is usually too narrow, so it needn't be nearer the real one than the gap without."], "structure": {"cell": {"a": 4.99, "c": 6.79}, "sites": [["Pb", "2d", "1/3", "2/3", 0.21], ["B", "1a", 0, 0, 0], ["O", "3e", 0.7238, 0, 0], ["Br", "1b", 0, 0, 0.5]], "relaxed_in": "r²SCAN", "starting_structure": "a calculated one from the Open Quantum Materials Database"}, "values": {"electronic_permittivity": 3.85, "refractive_index": 1.96, "principal_refractive_indices": [1.96, 1.964, 1.964], "birefringence": 0.003, "reflectance_below_the_gap": 0.106, "electronic_polarisability_Å3_per_formula_unit": 17.0, "electronic_permittivity_tensor": [[3.86, 0, 0], [0, 3.86, 0], [0, 0, 3.84]], "born_charges_e": [{"site": "Pb", "mean": 3.04, "tensor": [[2.9, -0.09, 0], [0.09, 2.9, 0], [0, 0, 3.32]]}, {"site": "B", "mean": 2.25, "tensor": [[3.03, 0, 0], [0, 3.03, 0], [0, 0, 0.71]]}, {"site": "O", "mean": -2.23, "tensor": [[-2.91, 0, 0], [0, -1.93, 1.12], [0, 0.91, -1.86]]}, {"site": "Br", "mean": -1.64, "tensor": [[-1.57, 0, 0], [0, -1.57, 0], [0, 0, -1.78]]}]}, "ground_state": {"method": "r²SCAN", "program": "dft", "energy_above_hull_meV_per_atom": 0, "magnetic_order": "none"}, "run_times": {"this_property": ["HSE06 single point (7 atoms, 18 k-points): 14 s on 16 vCPUs (AMD EPYC).", "HSE06 DFPT permittivity and Born charges with their ground state (7 atoms, 18 k-points, 32-point k-mesh for the field's response in a reduced basis, 3×3×3 k-mesh for the exact exchange in that response): 16 min on 16 vCPUs (AMD EPYC).", "Together these used 4.4 vCPU-hours."]}}